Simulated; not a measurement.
{"formula": "TaFe2", "space_group": "P6_3/mmc", "property": "relaxed structure and ground state", "method": {"name": "r²SCANh", "program": "dft", "in_general": "The crystal is relaxed with density functional theory in a plane-wave PAW code, using r²SCANh, a hybrid of r²SCAN with a tenth of exact exchange, with spin. DFT starts from a learned potential's guess (PET-MAD or PET-OMat) where that lies near the starting structure, and from the starting structure too where the guess goes far. A few collinear magnetic orders are tried wherever a moment survives, and the relaxation keeps the starting symmetry unless such an order lowers it. All this is at 0 K, for perfectly ordered crystals, without zero-point energy, spin–orbit coupling, a Hubbard U or long-range dispersion forces. Here r²SCAN relaxes each crystal first and searches its magnetic orders. r²SCANh then relaxes it again on a coarser k-mesh, and its energy is corrected to the usual mesh by the change that r²SCAN shows between the two. That leaves an error of about 2 meV per atom in an insulator, and up to 20 in a metal. Where both functionals give a crystal no moments and a gap of over 0.15 eV, and r²SCAN shows that the coarser mesh displaces its structure, that is corrected in the same way.", "caveats": ["In a magnetic alloy or element, r²SCANh has several states of the d orbitals, and one of lower symmetry may lie below this one. In our tests in HSE06 one did in four of eight such metals, by 0.04 to 0.21 eV per atom. Opposed spins can themselves lower the symmetry and reach such a state, so the difference between the two orders may be off by as much."]}, "notes": ["In a magnetic alloy or element, r²SCANh has several states of the d orbitals, and one of lower symmetry may lie below this one. In our tests in HSE06 one did in four of eight such metals, by 0.04 to 0.21 eV per atom. Opposed spins can themselves lower the symmetry and reach such a state, so the difference between the two orders may be off by as much.", "r²SCANh began from r²SCAN's result, and ran on a coarser k-mesh. Its energy is corrected to the usual mesh by the change that r²SCAN shows between the two, which in a metal leaves it uncertain by 5 to 20 meV per atom."], "values": {"volume_Å3_per_atom": 13.85, "density_g_per_cm3": 11.7, "formation_energy_eV_per_atom": -0.023, "band_gap_eV": 0.0, "magnetic_order": "ferromagnetic", "net_spin_moment_μB_per_formula_unit": 4.78, "largest_atomic_spin_moment_μB": 2.88}, "structure": {"cell": {"a": 4.911, "c": 7.957}, "sites": [["Ta", "4f", "1/3", "2/3", 0.0571], ["Fe", "2a", 0, 0, 0], ["Fe", "6h", 0.831, 0.662, 0.25]], "relaxed_in": "r²SCANh", "starting_structure": "a calculated one from the Materials Project", "before_relaxation": {"space_group": "P6_3/mmc", "cell": {"a": 4.865, "c": 7.906}, "sites": [["Ta", "4f", "1/3", "2/3", 0.0577], ["Fe", "2a", 0, 0, 0], ["Fe", "6h", 0.8307, 0.6614, 0.25]]}}, "notes_on_the_results": {"notes": ["Relaxed TaFe₂: space group P6_3/mmc, 12 atoms in the primitive cell, 13.85 Å³ per atom, 11.70 g/cm³", "Neighbours: Ta has 12 Fe (3 at 2.82, 3 at 2.87 and 6 at 2.90 Å) and 4 Ta (3 at 2.98 and 1 at 3.07 Å). Fe1 has 6 Fe at 2.45 Å and 6 Ta at 2.87 Å [icosahedron]. Fe2 has 6 Fe (2 at 2.42, 2 at 2.45 and 2 at 2.49 Å) and 6 Ta (2 at 2.82 and 4 at 2.90 Å) [icosahedron].", "Formation energy: −0.023 eV per atom, from bcc Ta (space group Im-3m) and ferromagnetic bcc Fe (space group Im-3m).", "Magnetism: ferromagnetic, with a net moment of 4.78 μB per formula unit (μ₀M = 1.340 T). The moments within atomic spheres, whose radii are about 0.4 of each atom's shortest bond and so grow with it, are Ta −0.40, Fe1 2.85, Fe2 2.88 μB. The opposed moments on Ta are too small to count in the order's name, and over 0.5 μB they would make it ferrimagnetic. r²SCAN searched the magnetic orders from ten collinear starts, and its best with opposed spins was then relaxed in r²SCANh too. In r²SCANh that lies 62 meV per Fe above parallel spins, give or take 30 on these k-meshes. In r²SCAN itself, the best order with opposed spins lies 43 meV per Fe above parallel spins.", "r²SCAN had relaxed the crystal to 13.50 Å³ per atom.", "Band gap (r²SCANh): none, so it is a metal."]}, "run_times": {"this_calculation": ["r²SCAN single point, 13 runs: from 6 s (12 atoms, 245 k-points, light settings) to 2.5 min (24 atoms, 160 k-points, spin-polarised, light settings) on 4 vCPUs, summing to 7.6 min.", "r²SCAN single point (24 atoms, 300 k-points, spin-polarised): 4 s on one H100 GPU.", "r²SCAN single point, 3 runs (spin-polarised): from 10 s (12 atoms, 700 k-points) to 54 s (24 atoms, 280 k-points) on 16 vCPUs, summing to 84 s.", "r²SCAN relaxation (12 atoms, 320 k-points, spin-polarised, 6 steps): 36 s on 4 vCPUs (Intel Xeon 6975P-C).", "r²SCAN relaxation, 2 runs (24 atoms, 128 k-points, spin-polarised): 4 s (6 steps) and 5 s (7 steps) on one H100 GPU.", "r²SCAN single point (12 atoms, 245 k-points, spin-polarised, light settings): 1.8 min on 4 vCPUs (Intel Xeon 6975P-C).", "r²SCANh single point, 4 runs (spin-polarised): from 2.7 min (12 atoms, 144 k-points) to 40 min (24 atoms, 72 k-points) on 32 vCPUs, summing to 70 min.", "r²SCANh relaxation, 2 runs (spin-polarised): 7.8 min (12 atoms, 144 k-points, 5 steps) and 2.1 h (24 atoms, 72 k-points, 7 steps) on 32 vCPUs.", "Together these used 109 vCPU-hours and 14 s of an H100."]}}